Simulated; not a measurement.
{"formula": "BaPd3Ag2", "space_group": "P6/mmm", "property": "electric field gradients and quadrupole couplings", "method": {"name": "r²SCAN", "program": "our DFT code", "known_error": "In our tests on 74 crystals, 83 quadrupole couplings of various elements lay typically 10% from the measured ones, and within 25% four times in five, though small ones can be far off."}, "notes": ["The gradients are for atoms at rest. Vzz is the tensor's principal value of largest size. A coupling is the size of eQVzz/h, for the isotope's tabulated quadrupole moment Q (Stone, IAEA, INDC(NDS)-0833, 2021).", "The gradient at Pd is what is left of large parts that cancel. In our repeats of gradients over 0.3 × 10²¹ V/m² that passed our other checks, our DFT code's and VASP's sizes differed by over a quarter at 3 of 36 sites of Pd and 12 of 55 of Pt."], "caution": "Some of these results are doubtful; see the notes after them.", "structure": {"cell": {"a": 5.662, "c": 4.419}, "sites": [["Ba", "1a", 0, 0, 0], ["Pd", "3g", 0.5, 0, 0.5], ["Ag", "2c", "1/3", "2/3", 0]], "relaxed_in": "r²SCAN", "starting_structure": "a calculated one from the Alexandria database"}, "values": {"sites": {"Ba": {"Vzz_1e21_V_per_m2": 5.72, "asymmetry": 0.0, "Vzz_axis": "along c", "isotope": "137Ba", "quadrupole_coupling_size_MHz": 32.6, "highest_NQR_line_MHz": 16.3}, "Pd": {"Vzz_1e21_V_per_m2": -7.66, "asymmetry": 0.52, "isotope": "105Pd", "quadrupole_coupling_size_MHz": 122, "highest_NQR_line_MHz": 35.0}, "Ag": {"Vzz_1e21_V_per_m2": -12.7, "asymmetry": 0.0}}}, "ground_state": {"method": "r²SCAN", "program": "our DFT code", "energy_above_hull_meV_per_atom": 4, "magnetic_order": "none"}, "notes_on_the_results": {"notes": ["At Pd and Ag, a coarser mesh of k-points may change the gradient by up to a quarter, or by 0.04 × 10²¹ V/m² where it is small."]}, "run_times": {"this_property": ["Our DFT code, r²SCAN single point with electric field gradients (6 atoms, 4,275 k-points): 9 s on 16 vCPUs (AMD EPYC).", "Our DFT code, r²SCAN single point with electric field gradients (6 atoms, 1,815 k-points): 20 s on 4 vCPUs (AMD EPYC).", "Together these used 3.7 vCPU-minutes."]}}